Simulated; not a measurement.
{"formula": "Bi2SnF8", "space_group": "C2/m", "property": "phonon spectrum", "method": {"name": "harmonic phonons by finite displacements in r²SCAN", "program": "Our DFT code for the forces and phonopy 4.13 for the interpolation, with our own scripts for the force constants and sums", "known_error": "In our tests of r²SCAN, 11 of 136 crystals with a measured structure had an imaginary mode, and in 7 crystals whose lowest mode was at 20i to 73i cm⁻¹, VASP's lay within 9 cm⁻¹ of it."}, "notes": ["The force constants are from frozen waves at 6 distinct wavevectors, on a superlattice that is at least 8 Å across.", "The LO–TO splitting is from Born charges and ε∞ found by perturbation theory in our DFT code with r²SCAN.", "The optical frequencies at Γ are without the shift of the longitudinal modes.", "The zone's boundary is listed only where a wave doubles the cell.", "The dispersion's lines are in the reciprocal axes of the conventional cell, and run from Γ up to the wave that doubles the primitive cell. A point with * is interpolated, which is least sure for the lowest branches, and can make a real mode imaginary. At ζ = 0 the longitudinal modes have their shift for that direction. On a superlattice under 10 Å across, a low mode with * can be off by half or more, as one was in our test of HfVGe. A mode with * that lies below the lowest calculated one may be the interpolation's own error.", "A negative frequency is an imaginary one.", "Wavevectors q are in the reciprocal axes of the conventional cell. After ≡ comes the shortest equivalent one.", "The vibrations are calculated without spin–orbit coupling, which can shift them with such heavy atoms.", "The remaining notes are on the crystal's structure and ground state.", "Without spin–orbit coupling, the gap in r²SCAN of a compound of Pb, Bi or Po can be far wider than the real one, as it is in PbTe and Bi₂Te₃.", "With spin–orbit coupling a gap in r²SCAN is usually too narrow, so it needn't be nearer the real one than the gap without."], "caution": "Some of these results are doubtful; see the notes after them.", "values": {"has_imaginary_modes": true, "most_imaginary_frequency_cm-1": -114, "most_imaginary_at": "Γ", "highest_frequency_cm-1": 459, "optical_frequencies_at_gamma_cm-1": [-114, -76, 23, 52, 72, 80, 103, 112, 118, 133, 144, 145, 152, 172, 174, 182, 185, 211, 217, 226, 242, 250, 267, 273, 302, 303, 317, 332, 374, 422], "highest_longitudinal_frequency_at_gamma_cm-1": 428, "frequencies_at_zone_boundary_cm-1": {"q = (1, 0, 0) ≡ (0, 1, 0)": [-113, -80, -31, -27, 23, 32, 65, 81, 82, 94, 106, 128, 152, 156, 161, 163, 170, 182, 185, 196, 224, 231, 234, 241, 251, 273, 296, 316, 323, 334, 373, 376, 438], "q = (0, 0, 1/2)": [-106, -64, -36, -33, 44, 52, 68, 72, 96, 115, 121, 124, 143, 145, 148, 150, 159, 189, 189, 203, 225, 228, 232, 234, 266, 290, 300, 305, 322, 323, 339, 428, 450], "q = (1/2, 1/2, 1/2)": [-100, -55, -48, -25, 47, 64, 77, 83, 88, 95, 113, 131, 134, 143, 166, 174, 190, 191, 204, 210, 219, 231, 234, 256, 273, 274, 297, 303, 312, 324, 329, 435, 443], "q = (1/2, 1/2, 0)": [-97, -74, 31, 44, 58, 59, 80, 85, 94, 98, 116, 122, 128, 140, 167, 168, 185, 193, 196, 206, 222, 228, 250, 253, 266, 277, 299, 305, 308, 320, 370, 404, 411], "q = (1, 0, 1/2) ≡ (0, 1, 1/2)": [-95, -61, -56, -44, 41, 80, 91, 94, 96, 102, 107, 114, 125, 131, 154, 167, 180, 182, 191, 200, 208, 218, 234, 240, 248, 272, 283, 311, 332, 342, 343, 423, 459]}, "dispersion_cm-1": {"(ζ, 0, 0)": {"ζ = 0": [-79, -51, 0, 0, 0, 23, 52, 72, 98, 103, 118, 133, 144, 145, 152, 168, 174, 182, 185, 211, 217, 223, 242, 250, 261, 273, 300, 302, 317, 332, 374, 409, 422], "ζ = 1/2*": [-76, -72, -12, 40, 43, 49, 81, 85, 96, 101, 106, 128, 138, 149, 161, 173, 182, 193, 201, 205, 224, 231, 236, 268, 270, 271, 292, 297, 316, 326, 369, 390, 418], "ζ = 1": [-113, -80, -31, -27, 23, 32, 65, 81, 82, 94, 106, 128, 152, 156, 161, 163, 170, 182, 185, 196, 224, 231, 234, 241, 251, 273, 296, 316, 323, 334, 373, 376, 438]}, "(0, ζ, 0)": {"ζ = 0": [-114, -76, 0, 0, 0, 52, 72, 80, 103, 112, 113, 118, 133, 144, 152, 171, 172, 174, 182, 211, 217, 226, 242, 248, 267, 273, 302, 303, 317, 332, 374, 389, 428], "ζ = 1/2*": [-117, -77, -28, 12, 49, 53, 63, 69, 78, 98, 110, 122, 140, 148, 155, 170, 174, 177, 191, 195, 205, 234, 236, 246, 266, 270, 300, 308, 326, 334, 373, 384, 436], "ζ = 1": [-113, -80, -31, -27, 23, 32, 65, 81, 82, 94, 106, 128, 152, 156, 161, 163, 170, 182, 185, 196, 224, 231, 234, 241, 251, 273, 296, 316, 323, 334, 373, 376, 438]}, "(0, 0, ζ)": {"ζ = 0": [-111, 0, 0, 0, 23, 35, 52, 72, 82, 103, 117, 118, 133, 145, 152, 168, 174, 182, 185, 211, 217, 222, 242, 250, 259, 267, 273, 302, 317, 332, 374, 411, 422], "ζ = 5/24*": [-112, -49, 24, 26, 43, 65, 73, 79, 91, 108, 108, 125, 141, 146, 151, 159, 168, 180, 184, 209, 209, 228, 236, 252, 254, 277, 283, 307, 316, 328, 362, 418, 430], "ζ = 1/4*": [-111, -54, 27, 28, 47, 69, 72, 78, 97, 100, 106, 128, 144, 148, 151, 157, 172, 174, 185, 206, 212, 229, 235, 249, 256, 281, 286, 308, 317, 327, 358, 420, 434], "ζ = 1/2": [-106, -64, -36, -33, 44, 52, 68, 72, 96, 115, 121, 124, 143, 145, 148, 150, 159, 189, 189, 203, 225, 228, 232, 234, 266, 290, 300, 305, 322, 323, 339, 428, 450]}}, "density_of_states": {"bin_width_cm-1": 25, "percent_of_modes": [1, 4, 6, 8, 7, 7, 7, 7, 8, 7, 7, 4, 6, 4, 2, 1, 2, 3, 0], "percent_imaginary": 9.5}, "mean_frequency_cm-1": null, "zero_point_energy_meV_per_atom": null, "vibrational_entropy_J_per_K_mol_atoms": null, "isochoric_heat_capacity_J_per_K_mol_atoms": null}, "structure": {"cell": {"a": 7.122, "b": 10.517, "c": 4.349, "beta": 103.3}, "sites": [["Bi", "4g", 0, 0.3192, 0], ["Sn", "2c", 0, 0, 0.5], ["F", "4h", 0, 0.2386, 0.5], ["F", "4i", 0.359, 0, 0.6867], ["F", "8j", 0.1873, 0.1364, 0.0811]], "relaxed_in": "r²SCAN", "starting_structure": "a calculated one from the Alexandria database"}, "ground_state": {"method": "r²SCAN", "program": "our DFT code", "energy_above_hull_meV_per_atom": 74, "magnetic_order": "none"}, "notes_on_the_results": {"notes": ["There are imaginary modes at 6 of the 6 wavevectors that were calculated. The lowest calculated mode is 114i cm⁻¹ at Γ. It has 59% of its kinetic energy on F and 41% on Sn, and moves the atoms mostly along a. F moves furthest. So the crystal would distort at 0 K, unless zero-point motion prevents it. Heat can make such a structure stable, which harmonic phonons can't show.", "The sums over the modes don't count as values, since they need every mode to be real. With every imaginary mode, which is 9.5% of all, taken as a real one of the same size, the sums over the zone give a mean frequency of 188 cm⁻¹, a zero-point energy of 35.0 meV per atom, and at 298 K an entropy of 33.8 and a heat capacity of 22.9 J/(K·mol of atoms)."]}, "run_times": {"this_property": ["Our DFT code, r²SCAN single point, 23 runs (11 atoms, 96 k-points): 11 to 19 s each on 4 vCPUs (AMD EPYC), summing to 5.8 min.", "Our DFT code, r²SCAN single point, 67 runs (22 atoms, 48 k-points): 6 to 15 s each on 16 vCPUs (AMD EPYC), summing to 12 min.", "Our DFT code, r²SCAN DFPT permittivity and Born charges with their ground state (11 atoms, 72 k-points, further k-points of its own for the field's response): 12 s on 16 vCPUs (AMD EPYC).", "phonopy, phonon spectrum and thermal properties from given force constants (11 atoms): 3 s on 4 vCPUs (AMD EPYC).", "phonopy, phonon density of states from given force constants (11 atoms): 2 s on 4 vCPUs (AMD EPYC).", "phonopy, phonon dispersion from given force constants (11 atoms): 1 s on 4 vCPUs (AMD EPYC).", "Together these used 3.6 vCPU-hours."]}}